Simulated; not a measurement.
{"formula": "Li2MoO3(TeO3)", "space_group": "P2_1/c", "property": "phonon spectrum", "method": {"name": "harmonic phonons by finite displacements in r²SCAN", "program": "The DFT code for the forces and phonopy 4.13 for the interpolation, with our own scripts for the force constants and sums", "known_error": "In our tests of r²SCAN on insulators without moments, the highest optical frequency at Γ, without any longitudinal shift, was typically 1.3% from the measured one (91 crystals) and the entropy at 298 K 1.2% (62), with nine in ten within about 6 and 4%, but one soft polar mode was 30% too low."}, "notes": ["The force constants are from frozen waves at 8 distinct wavevectors, on a superlattice that is at least 10 Å across.", "The LO–TO splitting is from Born charges and ε∞ found by perturbation theory with r²SCAN.", "The optical frequencies at Γ are without the shift of the longitudinal modes.", "The sums over the modes are given whether or not the crystal survives to each temperature, and leave out anharmonicity and thermal expansion.", "An instability between the calculated wavevectors could be missed, as could a weak one to a uniform strain.", "The Debye temperature is that of a Debye spectrum with the same mean frequency, and can lie far from the usual one, which rests on the sound waves.", "The dispersion's lines are in the reciprocal axes of the conventional cell, and run from Γ up to the wave that doubles the primitive cell. A point with * is interpolated, which is least sure for the lowest branches, and can make a real mode imaginary. At ζ = 0 the longitudinal modes have their shift for that direction. Only the lowest and the highest modes are listed, and … stands for the rest.", "Wavevectors q are in the reciprocal axes of the conventional cell.", "The values leave out spin–orbit coupling.", "The remaining notes are on the crystal's structure and ground state.", "In a wide-gap oxide of Ti, V, Nb, Ta, Mo or W, the gap in r²SCAN is typically 0 to 15% below the measured edge of absorption, by our tests."], "values": {"has_imaginary_modes": false, "highest_frequency_cm-1": 951, "optical_frequencies_at_gamma_cm-1": [57, 60, 70, 78, 86, 89, 92, 96, 99, 107, 113, 114, 118, 128, 134, 138, 150, 151, 157, 165, 166, 170, 172, 175, 179, 182, 185, 196, 201, 204, 209, 210, 219, 237, 240, 240, 244, 250, 264, 267, 270, 273, 273, 286, 288, 296, 298, 306, 308, 308, 321, 321, 323, 325, 329, 333, 340, 341, 341, 346, 358, 359, 365, 369, 369, 378, 383, 385, 386, 391, 395, 402, 403, 404, 407, 409, 411, 413, 417, 419, 429, 431, 434, 447, 450, 458, 463, 466, 470, 494, 495, 497, 517, 590, 592, 608, 623, 658, 662, 669, 695, 705, 705, 733, 742, 800, 803, 818, 819, 875, 875, 879, 896, 926, 928, 933, 946], "highest_longitudinal_frequency_at_gamma_cm-1": 951, "frequencies_at_zone_boundary_cm-1": {"q = (0, 1/2, 0)": [33, 33, 36, 36, 49, 49, 79, 79, 94, 94, 102, 102, 113, 113, 116, 116, 131, 131, 149, 149, 150, 150, 165, 165, 172, 172, 180, 180, 185, 185, 194, 194, 207, 207, 214, 214, 238, 238, 244, 244, 256, 256, 268, 268, 275, 275, 286, 286, 299, 299, 306, 306, 316, 316, 326, 326, 332, 332, 334, 334, 344, 344, 357, 357, 369, 369, 373, 373, 383, 383, 384, 384, 400, 400, 404, 404, 405, 405, 411, 411, 416, 416, 425, 425, 435, 435, 448, 448, 461, 461, 470, 470, 494, 494, 516, 516, 591, 591, 624, 624, 660, 660, 695, 695, 705, 705, 742, 742, 802, 802, 819, 819, 877, 877, 896, 896, 930, 930, 946, 946], "q = (0, 1/2, 1/2)": [56, 56, 57, 57, 60, 60, 73, 73, 94, 94, 105, 105, 108, 108, 119, 119, 128, 128, 143, 143, 162, 162, 163, 163, 169, 169, 180, 180, 192, 192, 196, 196, 210, 210, 213, 213, 246, 246, 250, 250, 266, 266, 269, 269, 277, 277, 280, 280, 293, 293, 294, 294, 317, 317, 320, 320, 330, 330, 340, 340, 346, 346, 348, 348, 366, 366, 374, 374, 379, 379, 384, 384, 390, 390, 396, 396, 408, 408, 409, 409, 421, 421, 424, 424, 444, 444, 447, 447, 463, 463, 468, 468, 515, 515, 530, 530, 600, 600, 603, 603, 675, 675, 679, 679, 722, 722, 726, 726, 808, 808, 810, 810, 863, 863, 912, 912, 937, 937, 941, 941], "q = (0, 0, 1/2)": [57, 57, 59, 59, 63, 63, 71, 71, 90, 90, 96, 96, 117, 117, 119, 119, 130, 130, 140, 140, 158, 158, 167, 167, 170, 170, 182, 182, 190, 190, 196, 196, 204, 204, 223, 223, 248, 248, 251, 251, 260, 260, 268, 268, 274, 274, 284, 284, 292, 292, 297, 297, 316, 316, 318, 318, 331, 331, 343, 343, 343, 343, 346, 346, 364, 364, 372, 372, 380, 380, 387, 387, 392, 392, 395, 395, 404, 404, 414, 414, 419, 419, 429, 429, 437, 437, 446, 446, 466, 466, 469, 469, 514, 514, 531, 531, 599, 599, 604, 604, 676, 676, 677, 677, 722, 722, 727, 727, 808, 808, 810, 810, 862, 862, 913, 913, 938, 938, 941, 941], "q = (1/2, 0, 1/2)": [63, 63, 77, 77, 81, 81, 88, 88, 93, 93, 108, 108, 118, 118, 132, 132, 133, 133, 139, 139, 144, 144, 153, 153, 163, 163, 167, 167, 176, 176, 176, 176, 197, 197, 220, 220, 242, 242, 253, 253, 254, 254, 260, 260, 286, 286, 289, 289, 297, 297, 300, 300, 311, 311, 318, 318, 318, 318, 338, 338, 348, 348, 355, 355, 364, 364, 369, 369, 378, 378, 382, 382, 395, 395, 397, 397, 401, 401, 420, 420, 430, 430, 436, 436, 441, 441, 446, 446, 462, 462, 480, 480, 503, 503, 505, 505, 609, 609, 618, 618, 670, 670, 686, 686, 721, 721, 724, 724, 827, 827, 865, 865, 876, 876, 886, 886, 926, 926, 933, 933], "q = (1/2, 1/2, 1/2)": [69, 69, 70, 70, 83, 83, 85, 85, 97, 97, 105, 105, 124, 124, 129, 129, 130, 130, 137, 137, 147, 147, 149, 149, 165, 165, 171, 171, 173, 173, 182, 182, 196, 196, 218, 218, 245, 245, 248, 248, 256, 256, 260, 260, 285, 285, 290, 290, 294, 294, 303, 303, 311, 311, 315, 315, 320, 320, 336, 336, 353, 353, 353, 353, 363, 363, 370, 370, 380, 380, 382, 382, 394, 394, 395, 395, 408, 408, 414, 414, 431, 431, 435, 435, 442, 442, 442, 442, 469, 469, 476, 476, 504, 504, 504, 504, 611, 611, 615, 615, 674, 674, 683, 683, 722, 722, 722, 722, 827, 827, 864, 864, 878, 878, 884, 884, 927, 927, 933, 933], "q = (1/2, 0, 0)": [72, 74, 78, 79, 84, 87, 90, 92, 96, 98, 102, 109, 111, 113, 121, 125, 128, 133, 134, 136, 139, 146, 159, 163, 163, 168, 173, 174, 182, 184, 185, 186, 205, 207, 208, 213, 230, 232, 248, 250, 251, 256, 261, 268, 290, 290, 292, 293, 299, 301, 304, 310, 312, 314, 318, 324, 328, 331, 333, 339, 347, 351, 355, 357, 361, 363, 370, 372, 374, 377, 382, 384, 389, 395, 399, 401, 403, 406, 410, 413, 414, 428, 428, 434, 435, 436, 442, 449, 450, 471, 484, 490, 492, 494, 500, 502, 589, 599, 627, 634, 669, 678, 684, 692, 709, 710, 731, 735, 830, 832, 835, 838, 875, 876, 898, 910, 930, 931, 933, 939], "q = (1/2, 1/2, 0)": [75, 75, 81, 81, 88, 88, 89, 89, 94, 94, 101, 101, 117, 117, 123, 123, 128, 128, 134, 134, 142, 142, 155, 155, 169, 169, 175, 175, 182, 182, 186, 186, 202, 202, 218, 218, 228, 228, 248, 248, 256, 256, 264, 264, 286, 286, 291, 291, 304, 304, 306, 306, 314, 314, 319, 319, 326, 326, 340, 340, 346, 346, 362, 362, 363, 363, 370, 370, 376, 376, 383, 383, 391, 391, 402, 402, 402, 402, 408, 408, 424, 424, 429, 429, 433, 433, 448, 448, 462, 462, 486, 486, 494, 494, 501, 501, 594, 594, 631, 631, 674, 674, 687, 687, 710, 710, 733, 733, 831, 831, 836, 836, 875, 875, 904, 904, 930, 930, 936, 936]}, "dispersion_cm-1": {"(ζ, 0, 0)": {"ζ = 0": [0, 0, 0, 57, 60, 70, 77, 86, 89, 96, 98, 99, 108, 113, 114, 118, 128, "…", 921, 926, 928, 933, 946], "ζ = 1/4*": [48, 50, 61, 74, 75, 84, 88, 89, 95, 96, 102, 105, 106, 108, 112, "…", 916, 928, 929, 935, 936], "ζ = 1/2": [72, 74, 78, 79, 84, 87, 90, 92, 95, 98, 102, 109, 111, 113, 121, "…", 910, 930, 931, 933, 939]}, "(0, ζ, 0)": {"ζ = 0": [0, 0, 0, 57, 60, 70, 77, 86, 89, 92, 96, 99, 107, 114, 118, 118, 128, "…", 896, 928, 933, 946, 946], "ζ = 1/4*": [17, 19, 24, 49, 52, 69, 75, 82, 90, 96, 100, 102, 107, 115, 116, "…", 896, 929, 932, 946, 946], "ζ = 1/2": [33, 33, 36, 36, 49, 49, 79, 79, 94, 94, 102, 102, 113, 113, 116, 116, 131, 131, 149, 149, 150, 150, 165, 165, 172, 172, 180, 180, 185, 185, "…", 819, 819, 877, 877, 896, 896, 930, 930, 946, 946]}, "(0, 0, ζ)": {"ζ = 0": [0, 0, 0, 57, 60, 70, 77, 86, 89, 96, 99, 99, 108, 113, 114, 118, 128, "…", 926, 928, 933, 938, 949], "ζ = 1/4*": [30, 33, 46, 57, 61, 64, 68, 81, 89, 97, 101, 106, 109, 111, 116, "…", 921, 929, 936, 940, 946], "ζ = 1/2": [57, 57, 59, 59, 63, 63, 71, 71, 90, 90, 97, 97, 117, 117, 119, 119, 130, 130, 140, 140, 158, 158, 167, 167, 170, 170, 182, 182, 190, 190, "…", 810, 810, 862, 862, 913, 913, 938, 938, 941, 941]}}, "density_of_states": {"bin_width_cm-1": 50, "percent_of_modes": [1, 8, 9, 9, 6, 8, 10, 11, 10, 5, 2, 1, 2, 3, 3, 0, 3, 3, 4]}, "mean_frequency_cm-1": 379, "mean_frequency_by_element_cm-1": {"Li": 348, "Mo": 279, "Te": 181, "O": 438}, "debye_temperature_of_the_mean_frequency_K": 726, "widest_gap_cm-1": 58, "branch_groups": [{"branches": 96, "range_cm-1": [0, 538], "kinetic_energy_percent": {"O": 53, "Li": 25, "Te": 12, "Mo": 11}}, {"branches": 4, "range_cm-1": [589, 643], "kinetic_energy_percent": {"O": 92}}, {"branches": 8, "range_cm-1": [658, 742], "kinetic_energy_percent": {"O": 91}}, {"branches": 12, "range_cm-1": [800, 951], "kinetic_energy_percent": {"O": 86, "Mo": 13}}], "zero_point_energy_meV_per_atom": 70.4, "vibrational_free_energy_meV_per_atom": {"50 K": 70, "100 K": 69, "200 K": 60, "298 K": 43, "600 K": -42, "1000 K": -209}, "vibrational_entropy_J_per_K_mol_atoms": {"50 K": 1.4, "100 K": 4.9, "200 K": 12.6, "298 K": 19.3, "600 K": 34.0, "1000 K": 46.0}, "isochoric_heat_capacity_J_per_K_mol_atoms": {"50 K": 2.9, "100 K": 7.6, "200 K": 14.8, "298 K": 18.6, "600 K": 22.8, "1000 K": 24.1}, "isochoric_specific_heat_at_298_K_J_per_g_K": 0.558, "mean_on_site_force_constant_N_per_m": {"Li": 53, "Mo": 811, "Te": 452, "O": 240}, "rms_displacement_along_one_axis_at_298_K_Å": {"Li": 0.127, "Mo": 0.081, "Te": 0.082, "O": 0.106}, "rms_displacement_along_one_axis_at_0_K_Å": {"Li": 0.089, "Mo": 0.035, "Te": 0.034, "O": 0.061}, "rms_displacement_by_axis_at_298_K_Å": {"Li": {"a": 0.119, "b": 0.131, "c": 0.124}, "Mo": {"a": 0.075, "b": 0.082, "c": 0.083}, "Te": {"a": 0.074, "b": 0.084, "c": 0.084}, "O": {"a": 0.1, "b": 0.109, "c": 0.105}}}, "structure": {"cell": {"a": 5.378, "b": 13.071, "c": 8.437, "beta": 124.49}, "sites": [["Li", "4e", 0.0335, 0.0685, 0.2348], ["Li", "4e", 0.2606, 0.1458, 0.0169], ["Mo", "4e", 0.4736, 0.0892, 0.7545], ["Te", "4e", 0.1845, 0.7081, 0.9351], ["O", "4e", 0.1661, 0.055, 0.7675], ["O", "4e", 0.1943, 0.691, 0.71], ["O", "4e", 0.2179, 0.2495, 0.6908], ["O", "4e", 0.3025, 0.0209, 0.1627], ["O", "4e", 0.3107, 0.091, 0.5078], ["O", "4e", 0.3329, 0.6553, 0.4652]], "relaxed_in": "r²SCAN", "starting_structure": "a measured one from the Crystallography Open Database"}, "ground_state": {"method": "r²SCAN", "program": "dft", "energy_above_hull_meV_per_atom": 10, "magnetic_order": "none"}, "notes_on_the_results": {"notes": ["The zone's boundary is listed only where a wave doubles the cell. The softest mode there has 38% of its kinetic energy on Te, 29% on O and 29% on Mo, and moves the atoms mostly along a."]}, "run_times": {"this_property": ["r²SCAN single point, 272 runs: from 12 s (40 atoms, 48 k-points) to 2.0 min (80 atoms, 24 k-points) on 16 vCPUs, summing to 3.1 h.", "r²SCAN DFPT permittivity and Born charges with their ground state (40 atoms, 20 k-points, further k-points of its own for the field's response): 23 s on 16 vCPUs (AMD EPYC).", "phonopy, phonon spectrum and thermal properties from given force constants (40 atoms): 15 s on 4 vCPUs (AMD EPYC).", "phonopy, phonon density of states from given force constants (40 atoms): 6 s on 4 vCPUs (AMD EPYC).", "phonopy, phonon dispersion from given force constants (40 atoms): 3 s on 4 vCPUs (AMD EPYC).", "Together these used 51 vCPU-hours."]}}